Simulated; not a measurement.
{"formula": "C17H15N5O2", "space_group": "P1", "property": "effective masses", "method": {"name": "r²SCAN+rVV10 without spin–orbit coupling or phonons, as the bare bands' conductivity masses, averaged over each edge's carriers at 300 K", "program": "The DFT code and BoltzTraP2 26.3.1"}, "notes": ["A carrier's mass is the harmonic mean over directions.", "The distance to the next band is the least at one k-point, among the states within 0.1 eV of the edge.", "A density-of-states mass gives the effective density of states at 300 K, and can lie under the conductivity mass where a band isn't parabolic.", "Values are capped at 50 mₑ. A heavier mass is only rough, and the interpolation's noise can make it far too light.", "Coordinates of k are in the reciprocal axes of the conventional cell."], "caution": "Some of these results are doubtful; see the notes after them.", "values": {"electron_mass_mₑ": 6.5, "electron_masses_by_direction_mₑ": {"along [1−10]": 2.4, "at 11° from [110]": 27, "normal to the ab plane": "over 50"}, "electron_density_of_states_mass_mₑ": 11, "effective_density_of_conduction_states_at_300_K_per_cm3": 9.5e+20, "conduction_bottom_at": "zone-boundary point k = (0, 0.5, 0)", "distance_to_the_next_conduction_band_eV": 1.07, "hole_mass_mₑ": "over 50", "hole_masses_by_direction_mₑ": {"at 12° from [1−10]": "over 50", "along [110]": "over 50", "normal to the ab plane": "over 50"}, "hole_density_of_states_mass_mₑ": 23, "effective_density_of_valence_states_at_300_K_per_cm3": 2.8e+21, "valence_top_at": "zone-boundary point k = (0.5, −0.5, 0)", "distance_to_the_next_valence_band_eV": 0.24}, "structure": {"cell": {"a": 4.699, "b": 5.71, "c": 13.412, "alpha": 79.76, "beta": 87.48, "gamma": 90.14}, "sites": [["C", "1a", 0, 0, 0], ["C", "1a", 0.0062, 0.6913, 0.525], ["C", "1a", 0.1989, 0.5376, 0.3489], ["C", "1a", 0.2107, 0.8233, 0.4604], ["C", "1a", 0.228, 0.8769, 0.0563], ["C", "1a", 0.2917, 0.9637, 0.1465], ["C", "1a", 0.3065, 0.7491, 0.3715], ["C", "1a", 0.3373, 0.1264, 0.6933], ["C", "1a", 0.3817, 0.2713, 0.7643], ["C", "1a", 0.4885, 0.9153, 0.6989], ["C", "1a", 0.5253, 0.8952, 0.3021], ["C", "1a", 0.5743, 0.2105, 0.8403], ["C", "1a", 0.6816, 0.8522, 0.7738], ["C", "1a", 0.7269, -0.0008, 0.845], ["C", "1a", 0.8925, 0.4842, 0.5009], ["C", "1a", 0.9441, 0.2385, 0.1177], ["C", "1a", 0.9908, 0.4074, 0.4128], ["H", "1a", 0.0484, 0.7738, 0.9062], ["H", "1a", 0.1833, 0.1754, 0.6356], ["H", "1a", 0.2764, 0.4747, 0.281], ["H", "1a", 0.295, 0.9871, 0.4786], ["H", "1a", 0.2619, 0.4341, 0.7625], ["H", "1a", 0.4541, 0.7976, 0.6454], ["H", "1a", 0.5028, 0.084, 0.3048], ["H", "1a", 0.5996, 0.3222, 0.8964], ["H", "1a", 0.6496, 0.5099, 0.1091], ["H", "1a", 0.7415, 0.8403, 0.3213], ["H", "1a", 0.7291, 0.3837, 0.5505], ["H", "1a", 0.7961, 0.6859, 0.7793], ["H", "1a", 0.8682, 0.4667, 0.2138], ["H", "1a", 0.9071, 0.2446, 0.3936], ["H", "1a", 0.9334, 0.7526, 0.5937], ["O", "1a", 0.3129, 0.5972, 0.9601], ["O", "1a", 0.5038, 0.8562, 0.1995], ["N", "1a", 0.1519, 0.135, 0.1786], ["N", "1a", 0.3715, 0.6848, 0.0371], ["N", "1a", 0.8036, 0.4137, 0.1507], ["N", "1a", 0.8656, 0.1802, 0.0306], ["N", "1a", 0.928, 0.9193, 0.9163]], "relaxed_in": "r²SCAN+rVV10", "starting_structure": "a measured one from the Crystallography Open Database"}, "ground_state": {"method": "r²SCAN+rVV10", "program": "dft", "energy_above_hull_meV_per_atom": 250, "magnetic_order": "none"}, "notes_on_the_results": {"notes": ["Electrons, whose edge lies at the zone-boundary point k = (0, 0.5, 0): 2.37 mₑ along [1−10], 27.1 at 11° from [110] and 2200 normal to the ab plane, with a harmonic mean of 6.52. Their density-of-states mass, with all bands and valleys, is 11.3 mₑ. At the edge's own wavevector, the next band lies 1.09 eV higher. Among the states within 0.1 eV of the edge, that vertical distance falls to about 1.07 eV.", "Holes, whose edge lies at the zone-boundary point k = (0.5, −0.5, 0): 85 mₑ at 12° from [1−10], 180 along [110] and 62000 normal to the ab plane, with a harmonic mean of 170. Their density-of-states mass, with all bands and valleys, is 23.2 mₑ. At the edge's own wavevector, the next band lies 0.24 eV lower. Among the states within 0.1 eV of the edge, that vertical distance is no smaller.", "HSE06 puts the valence top at zone-boundary point k = (0.5, 0.5, 0.5), so the holes' masses may differ from these.", "The remaining notes are on the crystal's structure and ground state.", "In our tests on crystals of molecules, so narrow a gap in r²SCAN+rVV10 was typically 25 to 40% narrower than HSE06's, which may itself be too narrow."], "on_the_method": {"known_error": "We have no test on crystals of molecules or on bands as narrow as its electrons' and holes', whose masses depend strongly on the functional, and whose real carriers often hop as small polarons."}}, "run_times": {"this_property": ["r²SCAN+rVV10 single point with band energies, 5 runs (39 atoms, 32 k-points): from 6 s (bands at 1 k-point) to 51 s (bands at 320 k-points) on 16 vCPUs (AMD EPYC), summing to 2.3 min.", "BoltzTraP2, band interpolation and Boltzmann transport (39 atoms, 3 bands, 360 irreducible k-points): 2 s on 4 vCPUs (AMD EPYC).", "Together these used 37 vCPU-minutes."]}}